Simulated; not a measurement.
{"material": "amorphous Si₇₉Al₂₁ oxynitride with 62% N", "family": "silicate glasses and oxynitrides", "design": {"base": "Si", "second": "Al", "second_percent": 21, "third": null, "third_percent": 0, "fourth": null, "fourth_percent": 0, "nitrogen": 62}, "nominal_atomic_percent": {"Al": 8.58, "N": 36.66, "O": 22.47, "Si": 32.29}, "method": "One cell of this glass, which learned potentials quenched from the melt and DFT then relaxed. One cell's values scatter about the glass's. Springs kept the hot anions from pairing. So fast a quench leaves more disorder than a real glass has, and the composition may really crystallise or unmix. VASP then calculated the cells in r²SCAN+rVV10 at one k-point, without spin. A cell counts as relaxed if no force is over 0.15 eV/Å. A learned potential proposes how the ions follow a strain or a field, and directions in which it slides are pinned. That can leave one cell's modulus a fifth too high. The moduli are Voigt's averages, an upper bound. Neighbours are counted within 1.32 times the cation's usual distance to its three nearest anions, and their means are over the cations. The mean bond length averages each kind of bond's median. The formation energy is from the elements' crystals and molecules, whose runs had their own cutoff and k-meshes, with no correction. The electrons' responses are plain r²SCAN's. The spectrum is of independent electrons on a finer mesh, with the empty bands raised by HSE06's shift. Tauc's line is fitted where α is 30,000 to 200,000 per cm, and no gap is given where it ends well below the cells' lowest transitions. The index is at 633 nm, from ε∞ in a finite field, with that spectrum's dispersion.", "check_against_measurements": {"summary": "Against measurements on dense films and bulk glasses of oxides and oxynitrides, this method's mean error, and its root-mean-square error in a change, were: density 1% low and 5% (45 cases); Young's modulus 18% low and 21% (29 cases); index 1% high and 3% (34 cases); dielectric constant κ 3% low and 37% (76 cases); Tauc gap 13% low and 23% (31 cases, and 1 with no value). Over amorphous materials of all sorts, they were 1% high and 2% for 50 bond lengths, and 1% high and 13% for 53 coordination numbers. No formation energy or thermal conductivity was compared.", "properties": {"density": {"bar": "met", "least_change_taken_as_resolved": "12%"}, "Young's modulus": {"bar": "missed, with an error in a change of 21% (23% among films), against a bar of 11% and 64% for predicting no change", "least_change_taken_as_resolved": "26%"}, "refractive index": {"bar": "missed, with an error in a change of 4.1% among films, against a bar of 3.5% and 19% for predicting no change", "least_change_taken_as_resolved": "7%"}, "dielectric constant κ": {"bar": "missed, with an error in a change of 37% (45% among films), against a bar of 15% and 90% for predicting no change", "least_change_taken_as_resolved": "45%"}, "Tauc gap": {"bar": "missed, with an error in a change of 23%, against a bar of 9% and 39% for predicting no change", "least_change_taken_as_resolved": "26%"}, "mean bond length": {"bar": "missed, with an error in a change of 2.7% among films, against a bar of 2% and 22% for predicting no change", "least_change_taken_as_resolved": "4%"}, "mean coordination number": {"bar": "missed, with an error in a change of 13% (15% among films), against a bar of 10% and 69% for predicting no change", "least_change_taken_as_resolved": "17%"}}}, "atoms_in_the_cell": {"Al": 9, "N": 37, "O": 24, "Si": 33}, "density_g_per_cm3": 2.941, "youngs_modulus_gpa": 173.17, "mean_coordination": 4.095, "mean_bond_length_angstrom": 1.744, "formation_energy_ev_per_atom": -1.751, "static_dielectric_constant": 8.469, "refractive_index": 1.875, "tauc_gap_ev": 4.908, "bulk_modulus_gpa": 115.234, "shear_modulus_gpa": 69.294, "electronic_dielectric_constant": 3.431, "hse06_gap_between_levels_at_gamma_ev": 3.713, "failures": [], "structure_from_the_learned_potential": {"cubic_cell_side_angstrom": 10.547, "positions_angstrom": {"Al": [[3.79, 5.727, 3.275], [8.743, 2.493, 4.32], [4.492, 10.371, 4.514], [9.618, 2.321, 1.661], [4.109, 0.622, 7.586], [7.113, 4.342, 2.403], [5.026, 6.031, 8.375], [7.143, 7.242, 0.917], [1.919, 6.521, 9.155]], "N": [[4.18, 1.176, 3.23], [5.715, 3.143, 1.754], [0.624, 5.506, 9.891], [1.701, 4.312, 5.63], [4.948, 0.701, 6.035], [10.153, 2.478, 5.483], [9.702, 5.087, 6.637], [7.564, 3.479, 7.848], [8.778, 3.704, 2.855], [5.227, 0.415, 0.935], [6.311, 7.47, 4.94], [2.332, 6.864, 3.319], [6.934, 5.367, 0.892], [5.521, 8.076, 0.417], [0.46, 2.646, 0.391], [4.034, 4.583, 7.493], [2.675, 8.215, 0.7], [6.965, 2.386, 9.911], [0.481, 8.373, 2.829], [5.378, 4.435, 9.63], [0.522, 7.684, 5.608], [2.414, 0.404, 0.724], [0.541, 3.22, 8.071], [3.647, 6.612, 9.418], [9.007, 4.327, 10.061], [2.828, 2.707, 9.437], [7.29, 0.674, 7.345], [7.023, 10.054, 9.947], [6.428, 10.073, 4.353], [8.644, 7.272, 10.306], [4.219, 6.073, 5.265], [3.607, 3.953, 3.701], [4.198, 5.803, 1.465], [9.3, 10.377, 9.355], [8.976, 9.067, 4.458], [4.037, 9.932, 9.177], [7.336, 5.908, 8.287]], "O": [[7.139, 4.942, 5.674], [5.083, 2.108, 8.217], [5.071, 7.457, 7.339], [2.63, 1.475, 7.033], [7.836, 8.024, 2.589], [9.878, 7.263, 7.998], [10.175, 5.961, 4.048], [7.252, 2.013, 4.942], [3.844, 8.89, 5.308], [9.298, 9.744, 1.444], [3.117, 2.833, 1.449], [0.897, 4.035, 2.966], [1.738, 6.18, 7.332], [8.06, 1.291, 1.254], [0.722, 10.38, 4.891], [1.144, 0.734, 8.895], [10.215, 9.776, 7.077], [9.898, 1.399, 3.223], [3.325, 9.45, 2.793], [1.855, 1.98, 4.101], [7.735, 8.555, 7.843], [9.838, 5.869, 1.643], [1.307, 8.913, 9.188], [6.026, 5.2, 3.457]], "Si": [[5.396, 9.675, 10.296], [6.792, 2.064, 8.235], [7.989, 4.873, 7.052], [8.334, 7.26, 8.633], [10.329, 9.229, 5.547], [4.224, 3.462, 8.743], [0.449, 1.359, 4.493], [6.016, 5.8, 4.928], [4.775, 7.722, 5.805], [0.8, 7.117, 4.004], [4.034, 7.152, 0.392], [2.188, 8.286, 2.342], [8.449, 10.46, 0.28], [0.202, 10.017, 8.592], [6.555, 0.705, 5.641], [10.07, 4.875, 2.87], [5.331, 4.767, 0.76], [3.005, 5.198, 6.359], [9.399, 8.823, 2.771], [3.746, 0.266, 1.892], [7.279, 8.667, 4.222], [0.078, 3.839, 9.659], [2.029, 3.591, 4.095], [4.204, 2.745, 2.692], [9.633, 5.879, 0.037], [2.143, 2.115, 0.39], [0.211, 3.724, 6.464], [7.347, 4.167, 9.525], [2.594, 9.594, 10.121], [7.843, 10.053, 8.428], [6.34, 1.747, 0.795], [0.127, 6.522, 6.808], [1.777, 2.064, 8.227]]}}, "structure_relaxed_by_dft": {"cubic_cell_side_angstrom": 10.537, "positions_angstrom": {"Al": [[3.791, 5.726, 3.272], [8.738, 2.483, 4.31], [4.464, 10.351, 4.509], [9.619, 2.31, 1.654], [4.094, 0.629, 7.563], [7.114, 4.344, 2.396], [4.995, 6.018, 8.373], [7.137, 7.234, 0.914], [1.885, 6.615, 9.147]], "N": [[4.179, 1.182, 3.232], [5.712, 3.146, 1.755], [0.634, 5.52, 9.876], [1.692, 4.304, 5.629], [4.925, 0.724, 6.014], [10.142, 2.465, 5.48], [9.692, 5.077, 6.637], [7.559, 3.476, 7.847], [8.78, 3.698, 2.846], [5.233, 0.407, 0.938], [6.3, 7.464, 4.925], [2.34, 6.864, 3.317], [6.933, 5.352, 0.872], [5.521, 8.069, 0.408], [0.461, 2.63, 0.393], [4.018, 4.568, 7.483], [2.673, 8.224, 0.709], [6.944, 2.394, 9.907], [0.486, 8.379, 2.835], [5.349, 4.431, 9.624], [0.518, 7.676, 5.604], [2.414, 0.402, 0.744], [0.52, 3.185, 8.077], [3.621, 6.627, 9.404], [9.007, 4.331, 10.061], [2.816, 2.687, 9.431], [7.28, 0.675, 7.324], [7.016, 10.054, 9.911], [6.41, 10.069, 4.338], [8.641, 7.282, 10.298], [4.22, 6.064, 5.265], [3.606, 3.955, 3.701], [4.208, 5.815, 1.468], [9.301, 10.35, 9.337], [8.962, 9.062, 4.45], [4.031, 9.937, 9.16], [7.33, 5.894, 8.306]], "O": [[7.135, 4.951, 5.675], [5.074, 2.104, 8.211], [5.085, 7.441, 7.343], [2.604, 1.473, 7.02], [7.828, 8.011, 2.582], [9.869, 7.257, 7.989], [10.175, 5.952, 4.052], [7.24, 2.016, 4.918], [3.832, 8.88, 5.326], [9.288, 9.725, 1.428], [3.129, 2.838, 1.444], [0.907, 4.041, 2.957], [1.741, 6.183, 7.32], [8.054, 1.286, 1.246], [0.73, 10.363, 4.891], [1.194, 0.659, 8.904], [10.201, 9.761, 7.069], [9.893, 1.389, 3.216], [3.345, 9.443, 2.814], [1.852, 1.977, 4.087], [7.728, 8.543, 7.815], [9.825, 5.881, 1.648], [1.314, 8.829, 9.171], [6.026, 5.197, 3.45]], "Si": [[5.393, 9.667, 10.275], [6.788, 2.064, 8.232], [7.979, 4.869, 7.057], [8.322, 7.256, 8.628], [10.317, 9.214, 5.536], [4.204, 3.454, 8.733], [0.453, 1.351, 4.493], [6.006, 5.796, 4.923], [4.773, 7.712, 5.811], [0.808, 7.112, 4.002], [4.027, 7.152, 0.386], [2.194, 8.289, 2.352], [8.437, 10.438, 0.265], [0.208, 9.96, 8.585], [6.528, 0.714, 5.624], [10.066, 4.873, 2.864], [5.322, 4.761, 0.758], [2.991, 5.194, 6.358], [9.392, 8.821, 2.765], [3.759, 0.269, 1.898], [7.262, 8.667, 4.211], [0.086, 3.845, 9.66], [2.029, 3.587, 4.093], [4.205, 2.749, 2.698], [9.637, 5.89, 0.037], [2.14, 2.112, 0.402], [0.207, 3.709, 6.469], [7.34, 4.187, 9.524], [2.593, 9.599, 10.109], [7.842, 10.043, 8.396], [6.332, 1.746, 0.795], [0.127, 6.51, 6.796], [1.761, 2.035, 8.234]]}}, "run_times": ["melt and quench on the learned potential PET-MAD-S 1.6 (with VASP's single points, to correct its pressure), 6 runs (98 to 103 atoms): 6,540 to 7,342 s each on 4 vCPUs (AMD EPYC).", "r²SCAN+rVV10 relaxation in VASP, 6 runs (98 to 103 atoms): 207 to 857 s each on 16 vCPUs (AMD EPYC, Intel Xeon).", "r²SCAN response to a field in VASP, 4 runs (98 to 103 atoms): 378 to 919 s each on 16 vCPUs (AMD EPYC, Intel Xeon).", "r²SCAN+rVV10 force constants in VASP, 4 runs (98 to 103 atoms): 370 to 567 s each on 16 vCPUs (AMD EPYC, Intel Xeon).", "r²SCAN+rVV10 elastic constants in VASP, 6 runs (98 to 103 atoms): 628 to 1,194 s each on 16 vCPUs (AMD EPYC, Intel Xeon).", "HSE06 levels in VASP, 4 runs (98 to 103 atoms): 81 to 144 s each on 16 vCPUs (AMD EPYC, Intel Xeon).", "r²SCAN optical spectrum in VASP, 4 runs (98 to 103 atoms): 361 to 680 s each on 16 vCPUs (AMD EPYC, Intel Xeon)."]}